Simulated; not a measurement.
{"formula": "Rb2TiMoN4", "space_group": "I-4", "property": "orbital make-up of the electronic states", "method": {"name": "r²SCAN, with Löwdin's projections of the states", "program": "our DFT code", "known_error": "In our tests on 61 crystals, our DFT code and VASP agreed within 0.05 eV on a centre and 1 point on a share nine times in ten, but another choice of orbitals often changes a share by 10 to 60% of itself, and typically moves a centre by 0.1 eV, or by 0.3 for an early metal's d and 0.7 for a metal's p."}, "notes": ["Our DFT code projects the states on free atoms' orbitals, made orthogonal by Löwdin's method, and our own script averages over energy, so counts and shares are approximate.", "A shell's centre is the mean energy of the middle 80% of its filled states, over all its element's atoms, and its marks are the means around their 10% and 90% points. Its count includes its share of the bonds, so a formally empty shell has one too.", "What a shell has below the lowest energy that is counted, as in the 2s bands of N, O and F, is left out, so its count can be short.", "Energies are from the valence-band top, and states are counted down to −12 eV, or −17 for Rb 4p. A shell may have gaps between its marks, so its centre is a mean and needn't be a level. Weight in a distant band can pull a mark far out, and the centre too.", "The shares of the highest filled and the lowest empty state are means over any states that are degenerate with them. Those within 0.3 eV can differ, since a flatter band nearby can outweigh that state.", "The rest of the states lies in shells that aren't named, such as most elements' outer s, or in no orbital, as between the atoms. Most metals' empty p shells aren't projected on, so their neighbours' counts and shares take in part of that weight.", "These states are calculated without spin–orbit coupling, which would split Rb 4p.", "The remaining notes are on the crystal's structure and ground state.", "The gap in r²SCAN is typically 20 to 30% too narrow, by our tests."], "structure": {"cell": {"a": 5.913, "c": 8.458}, "sites": [["Rb", "2a", 0, 0, 0], ["Rb", "2c", 0, 0.5, 0.25], ["Ti", "2b", 0, 0, 0.5], ["Mo", "2d", 0, 0.5, 0.75], ["N", "8g", 0.0787, 0.2545, 0.6261]], "relaxed_in": "r²SCAN", "starting_structure": "a calculated one from the Open Quantum Materials Database"}, "values": {"filled_shells": {"Rb 4p": {"electrons_per_atom": 6.0, "centre_eV": -11.01, "lower_mark_eV": -11.3, "upper_mark_eV": -10.7}, "Ti 3d": {"electrons_per_atom": 2.3, "centre_eV": -2.62, "lower_mark_eV": -3.9, "upper_mark_eV": -1.2}, "Mo 4d": {"electrons_per_atom": 3.8, "centre_eV": -3.76, "lower_mark_eV": -4.1, "upper_mark_eV": -3.0}, "N 2p": {"electrons_per_atom": 4.2, "centre_eV": -2.28, "lower_mark_eV": -4.0, "upper_mark_eV": -0.6}}, "shares_within_0.3_eV_of_the_valence_band_top_percent": {"N 2p": 93, "Ti 3d": 3, "Mo 4d": 1, "the rest": 3}, "shares_within_0.3_eV_of_the_conduction_band_bottom_percent": {"Ti 3d": 47, "Mo 4d": 39, "N 2p": 11, "the rest": 4}, "shares_of_the_highest_filled_state_percent": {"N 2p": 97, "the rest": 2}, "shares_of_the_lowest_empty_state_percent": {"Ti 3d": 51, "Mo 4d": 41, "N 2p": 5, "the rest": 2}}, "ground_state": {"method": "r²SCAN", "program": "our DFT code", "energy_above_hull_meV_per_atom": 0, "magnetic_order": "none"}, "notes_on_the_results": {"notes": ["The highest energy at which Rb 4p holds most of the states is −10.66 eV, and the next band begins 6.30 eV above that."]}, "run_times": {"this_property": ["Our DFT code, r²SCAN single point with density of states (8 atoms, 6×6×6 k-mesh, 13×13×13 k-mesh for the density of states): 35 s on 16 vCPUs (Intel Xeon)."]}}